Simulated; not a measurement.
{"formula": "Am2(CO3)2(C2O4)·2H2O", "space_group": "Amm2", "property": "magnetic ordering temperature, exchange couplings and magnons", "method": {"name": "r²SCAN fit to collinear orders' energies, with a classical Monte Carlo", "program": "The DFT code and UppASD 6.0.2", "known_error": "Our tests had too few crystals with such spins to give its error."}, "notes": ["These values belong to the calculated collinear order, which may well not be the real one, and another order would have others.", "The couplings are from the energies of collinear orders, with the relaxed crystal held. 14 runs were made, in cells of up to 44 atoms. The k-meshes have 30 to 60 points.", "The Curie–Weiss temperature is much rougher than an ordering temperature, and can have the wrong sign where couplings compete.", "With the same couplings, quantum spins S would have mean-field and Curie–Weiss temperatures (S + 1)/S times as large as these classical ones.", "The remaining notes are on the crystal's structure and ground state.", "Nearly all the compounds of Am from which the hull is built are copies of like elements' compounds, so a missing competing phase is likelier than usual.", "A partly filled 5f shell has several states in r²SCAN, and a calculation can end in one that is up to 0.1 eV per atom above the lowest, with another gap and another ranking of the magnetic orders. In our tests against measurement, r²SCAN bound trivalent americium too weakly, by about 0.8 eV for each Am atom, and tetravalent by 0.4. So it can make americium divalent where it really isn't.", "The ground state's moments on americium are the spins alone, without the orbital moments that spin–orbit coupling brings. In trivalent americium, the usual kind, the orbital moment cancels the spin, so americium may really have no moment.", "r²SCAN puts the filled 5f levels of americium too high and the empty ones too low, so the real gap may be much wider than r²SCAN's, as it was by 1.5 to 2 eV in our tests of three dioxides.", "r²SCAN can choose the wrong magnetic order, or give one to a crystal that really has none."], "caution": "The crystal's structure or ground state is in some doubt; see the notes after the results.", "structure": {"cell": {"a": 4.864, "b": 15.49, "c": 8.065}, "sites": [["Am", "4d", 0, 0.2077, 0], ["H", "4d", 0, 0.0958, 0.3979], ["H", "4d", 0, 0.0961, 0.5975], ["C", "2a", 0, 0, 0.0942], ["C", "2a", 0, 0, 0.9002], ["C", "4e", 0.5, 0.2302, 0.8104], ["O", "4d", 0, 0.0721, 0.1651], ["O", "4d", 0, 0.0722, 0.8298], ["O", "4d", 0, 0.1313, 0.4974], ["O", "4e", 0.5, 0.191, 0.9531], ["O", "8f", 0.2671, 0.2489, 0.7484]], "relaxed_in": "r²SCAN", "starting_structure": "a guess, made by putting other elements into another crystal's structure, with its cell estimated from like compounds, by learned potentials and a fit to DFT's volumes"}, "values": {"curie_temperature_K": null}, "ground_state": {"method": "r²SCAN", "program": "dft", "energy_above_hull_meV_per_atom": 0, "magnetic_order": "ferromagnetic", "kind_of_order_is_decided_in_this_method": false}, "notes_on_the_results": {"notes": ["Because of the f moments of Am, none of the figures below is given as a value.", "They are fitted to E = −Σ J e·e over pairs of unit vectors, so a positive J favours parallel spins. There are 6 couplings, out to 8.1 Å, which take in those of longer bonds. Of the couplings, 2 are too small to tell from none, and taken as none. The fit misses the energies by 0.01 meV per spin, where those energies span 4.3 meV per spin. The spins are Am 6.0 μB, by the orders' net moments. Spin–orbit coupling is left out, and the functional describes the f moments of Am badly, so what follows may be far from the truth.", "The chief couplings in meV, each with the first atom's number of such neighbours: Am–Am +0.77 (2 at 4.24 Å), +1.29 (2 at 4.86 Å), +0.13 (1 at 6.43 Å), +0.31 (4 at 6.45 Å).", "All of one atom's couplings add up to: Am +5.49 meV.", "In the model this order is stable against every small turn, so no spiral, canting or other order lies lower.", "In a classical Monte Carlo (UppASD) it orders at 13 K, against 21 K in mean field. The Curie–Weiss temperature is +21 K for these classical spins.", "Magnons, by UppASD's linear spin-wave theory without anisotropy: their band is 2.8 meV wide, and the stiffness D of ħω = Dq² is 5.2 meV Å², the geometric mean of three principal values that run from 1.2 to 15. That is an exchange stiffness A of 0.08 pJ/m.", "The remaining notes are on the crystal's structure and ground state.", "The magnetic order is undecided, since the lowest states are too close to rank with confidence.", "The gap depends on the order: in r²SCAN and on the same k-points, another state, with opposed spins and no net moment, has a gap that is 0.06 eV wider."]}, "run_times": {"this_property": ["r²SCAN single point, 13 runs (spin-polarised): from 42 s (44 atoms, 36 k-points) to 2.5 min (44 atoms, 30 k-points) on 16 vCPUs (Intel Xeon), summing to 15 min.", "r²SCAN single point (22 atoms, 60 k-points, spin-polarised): 1.8 min on 4 vCPUs (Intel Xeon).", "UppASD, classical Heisenberg Monte Carlo temperature scan with the model's ground state and spin waves (2 spins and 9 couplings per cell, supercells of some thousands of spins): 17 s on 16 vCPUs (Intel Xeon).", "Together these used 4.2 vCPU-hours."]}}